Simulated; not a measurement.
{"formula": "Li5Mn5O12", "space_group": "C2/m", "property": "refractive index and optical absorption", "method": {"name": "r²SCAN+U by independent particles, moved to HSE06's gap, without excitons, local fields, phonons or spin–orbit coupling", "program": "dft", "known_error": "We have no test on magnets, and in our tests on 54 other crystals with direct gaps over 1.2 eV, it missed the refractive index measured below the gap by 3% on average."}, "notes": ["The onsets share the error of HSE06's gap. In our tests on 44 magnetic insulators of 3d metals, HSE06 missed the measured gap, mostly an edge of absorption, by 0.7 eV on average, and was usually too wide.", "The remaining notes are on the crystal's structure and ground state.", "In our tests on oxides, the gap in r²SCAN with a U missed measured ones by 0.5 eV on average, and was about as often too wide as too narrow.", "r²SCAN+U can choose the wrong magnetic order, or give one to a crystal that really has none."], "caution": "Some of these results are doubtful; see the notes after them.", "structure": {"cell": {"a": 4.925, "b": 8.764, "c": 10.252, "beta": 99.37}, "sites": [["Li", "2a", 0, 0, 0], ["Li", "8j", 0.2194, 0.1582, 0.2072], ["Mn", "2d", 0, 0.5, 0.5], ["Mn", "4g", 0, 0.3373, 0], ["Mn", "4h", 0, 0.1661, 0.5], ["O", "4i", 0.1953, 0, 0.5931], ["O", "4i", 0.3773, 0, 0.1019], ["O", "8j", 0.1407, 0.1859, 0.8956], ["O", "8j", 0.2107, 0.3229, 0.5999]], "relaxed_in": "r²SCAN+U (U = 1.7 eV on Mn)", "starting_structure": "a calculated one from the Alexandria database"}, "values": {"refractive_index_at_long_wavelengths": 2.21, "electronic_permittivity": 4.9, "refractive_index_at_589_nm": 2.39, "refractive_index_at_589_nm_by_polarisation": {"nearly perpendicular to the ab plane": 2.09, "along b": 2.49, "at 5° from a": 2.57}, "birefringence_at_long_wavelengths": 0.345, "birefringence_at_589_nm": 0.486, "abbe_number": null, "onset_of_direct_absorption_at_1_per_μm_eV": 2.29, "onset_above_band_gap_eV": 0.07, "onset_of_direct_absorption_at_10_per_μm_eV": 2.96, "direct_absorption_at_589_nm_per_μm": 0, "efficiency_of_an_ideal_solar_cell_0.5_μm_thick_by_direct_absorption_percent": 15.7}, "ground_state": {"method": "r²SCAN+U", "program": "dft", "energy_above_hull_meV_per_atom": 75, "magnetic_order": "antiferromagnetic"}, "notes_on_the_results": {"notes": ["Every transition is moved up by 1.20 eV, which makes the least direct gap 2.28 eV, as in HSE06. The band gap in HSE06 is 2.22 eV, and without phonons nothing is absorbed between the two.", "The transition across r²SCAN+U's least direct gap is forbidden or nearly so: its Kane energy 2|p|²/m is under 0.01 eV. The first transition at that point whose mean Kane energy is 1 eV or more lies 2.95 eV higher.", "Some polarisation reaches 1 per μm at 2.28 eV, and at 2.56 eV all of them do, a spread of 0.28 eV. The first polarisation lies at 32° from a and the last along c, 83° apart.", "Up to 9 eV, the mean ε₂, smoothed by 0.1 eV, has peaks of 1.8 at 3.1 eV, 6.9 at 5.8 eV and 6.5 at 6.6 eV.", "The mean index rises by 0.2122 from 656 to 486 nm, for an Abbe number of 6.6, which doesn't count, since the crystal absorbs at or near those wavelengths.", "Sunlight (AM1.5G) offers 10.3 mA/cm² above the band gap of 2.22 eV, of which a film 500 nm thick on a mirror, with no reflection at its front, absorbs 8.9 by direct transitions. With only the radiative loss of a perfect absorber with that gap, a film's efficiency would be 15.7%. That is as uncertain as the absorption near the edge.", "The shift exceeds the gap that it corrects, so the strength of the absorption near the edge is uncertain. Where that absorption is strong, the index is uncertain too, even at long wavelengths. In a magnet one shift for all transitions is crude, and those within an ion's own shell, which colour many such crystals, are missing.", "The remaining notes are on the crystal's structure and ground state.", "The crystal's relaxation began in space group P-1 with 22 atoms in the primitive cell, and ended within 0.03 Å of the higher symmetry of space group C2/m."]}, "run_times": {"this_property": ["HSE06 single point with band energies (44 atoms, 20 k-points, bands at 9 k-points, spin-polarised): 2.8 min on 16 vCPUs (Intel Xeon).", "r²SCAN+U single point with independent-particle optics (44 atoms, 96 k-points, 48-point k-mesh for the optics, 318 bands, k·p interpolation between the k-points, spin-polarised): 6.0 min on 16 vCPUs (Intel Xeon).", "r²SCAN+U single point with independent-particle optics (44 atoms, 96 k-points, 1 k-point for the optics, 103 empty bands, spin-polarised): 2.4 min on 16 vCPUs (Intel Xeon).", "Together these used 3.0 vCPU-hours."]}}